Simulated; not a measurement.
{"formula": "LaAu2Al", "space_group": "R-3m", "property": "plasma frequency and Fermi velocity", "method": {"name": "r²SCAN", "program": "The DFT code and BoltzTraP2 26.3.1", "known_error": "In our tests on 28 metals, its plasma frequencies missed the measured ones by 13% in the median and were mostly too high, most of all in the magnets Fe and FeSn, at 1.7 and 2.6 times the measured."}, "notes": ["BoltzTraP2 interpolated the bands from 638 irreducible k-points. The sums over the Fermi surface are at 300 K, without spin–orbit coupling. The plasma frequency is Drude's, unscreened. All electrons are taken to have one mean free path λ, which isn't calculated. Correlations that make electrons heavier are left out."], "structure": {"cell": {"a": 4.414, "c": 16.15}, "sites": [["La", "3a", 0, 0, 0], ["Au", "6c", 0, 0, 0.2142], ["Al", "3b", 0, 0, 0.5]], "relaxed_in": "r²SCAN", "starting_structure": "a calculated one from the Alexandria database"}, "values": {"plasma_frequency_eV": 5.34, "rms_fermi_velocity_1e5_m_per_s": 5.98, "resistivity_times_mean_free_path_1e-16_ohm_m2": 11.6, "lowest_plasma_frequency_eV": 3.52, "highest_plasma_frequency_eV": 6.05, "resistivity_times_mean_free_path_along_best_axis_1e-16_ohm_m2": 9.22, "resistivity_times_mean_free_path_along_worst_axis_1e-16_ohm_m2": 24.2}, "ground_state": {"method": "r²SCAN", "program": "dft", "energy_above_hull_meV_per_atom": 78, "magnetic_order": "none"}, "notes_on_the_results": {"notes": ["The plasma frequency is 6.05 eV in the ab plane and 3.52 along c, with a root mean square of 5.34. On their own k-mesh, these sums have 0.69 states per eV and atom at the Fermi level.", "The resistivity times λ is 9.22 × 10⁻¹⁶ Ω m² in the ab plane and 24.2 along c, with a harmonic mean of 11.6."]}, "run_times": {"this_property": ["r²SCAN single point with band energies, 4 runs (4 atoms, 675 k-points): from 14 s (bands at 101 k-points) to 20 s (bands at 264 k-points) on 4 vCPUs (Intel Xeon), summing to 66 s.", "r²SCAN single point with band energies (4 atoms, 675 k-points, bands at 638 k-points): 14 s on 16 vCPUs (Intel Xeon).", "BoltzTraP2, band interpolation and Boltzmann transport, 3 runs (4 atoms, 4 bands): from 9 s (264 irreducible k-points) to 14 s (638 irreducible k-points) on 4 vCPUs (AMD EPYC), summing to 33 s.", "Together these used 10 vCPU-minutes."]}}